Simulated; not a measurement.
{"material": "A free film of cubic P-43m (the rhombohedral R3m phase before any strain) HfO2 with (111) faces, 5 layers of cations thick, at -4.5% biaxial strain, bare", "series": ["A free film of cubic P-43m (the rhombohedral R3m phase before any strain) HfO2 with (111) faces, 5 layers of cations thick, bare. What changes is the strain.", "A free film of a compound in the phase cubic P-43m (the rhombohedral R3m phase before any strain) with (111) faces, 5 layers of cations thick, at -4.5% biaxial strain, bare. What changes is the compound."], "method": "Plane-wave PAW DFT in VASP 6.6.1, with static nuclei and a 600 eV cutoff, on a neutral periodic film of Hf20O40 with 14 Å of vacuum and a dipole correction. It was cut from the crystal's r²SCAN+rVV10 structure (indexed on a cell of 5.063, 5.063 and 5.063 Å at 90.0°, 90.0° and 90.0°), with a face of 6.838 × 6.838 Å at 60.0°. Energies are on a 1×2 k-mesh that is shifted off Γ. Levels are on a 2×2 one with Γ, which can miss a band's edge, and so are HSE06's energies, as differences from r²SCAN+rVV10's. One-shot HSE06 is HSE06's energy and levels on r²SCAN+rVV10's orbitals, without self-consistency. There is no vibrational energy, substrate or electrode. The learned potential PET-MAD, with an electrostatic term of ours, relaxed 460 arrangements of a face on 1 cut between the layers of cations, with the inside held, and then 25 whole films. It also relaxed 1 start made from the forms that like films take at another thickness or strain, in a smaller cell or in a like compound. With steps from PET-MAD, r²SCAN+rVV10 relaxed 3 structures, and this is the lowest that keeps the phase. The others ended -0.99 and -1.00 eV from it. No larger cell was searched, and no other phase unless this film or a like one fell into it. It was held to the symmetry that it was cut with. The other functionals' values are single points on that structure and on its crystal's. By our own marks, a film keeps its phase if at most a twentieth of its middle layers' bonds break, as few are new, and as vectors they lie within 0.11 Å of the crystal's on average. A bond that moves by over 1.2 Å counts as broken.", "known_errors": ["r²SCAN+rVV10's bare surface energies, as means over Wulff shapes, against 17 measured on oxides, nearly all by calorimetry on powders: 28% off on average (our mark is 25%), and 7 are too large in size; the changes between them are 79% off (mark 50%), and 37 of 49 go the right way. This missed our marks. The measurements disagree too: monoclinic ZrO2 has 3.45 J/m² by its heat of solution (Radha et al., 2009), and 1.93 by that of adsorbing water (Drazin and Castro, 2015).", "r²SCAN+rVV10's shifts of the outer atoms, against 18 from diffraction on TiO2, Al2O3, MgO and ZnO: 64% off on average (our mark is 40%), and 12 are too large in size; 16 of 18 have the right sign. This missed our marks.", "The crystals' ionisation energies in HSE06, one-shot or self-consistent, against 9 from photoemission on oxides and GaN: 7% off on average (our mark is 10%), and 3 are too large in size; the changes between them are 71% off (mark 50%), and 24 of 27 go the right way. This missed our marks.", "A search with twice the effort, from another seed, found a lower form, by over 0.02 J/m², in 0 of 40 bare films that keep their phase. The largest gain was 0.00 J/m², or 0% of their mean surface energy.", "The records give the forms so found, but a film with no such start may have missed as much.", "In PBEsol, Quantum ESPRESSO's energies for each area differ from VASP's by 1.1% on average, in 82 of our bare films.", "On average over the 348 of our bare HfO2 films that had both, one-shot HSE06 differs from self-consistent HSE06 by 0.3% in the energy for each area, +0.05 eV (+0.6%) in the ionisation energy and +0.13 eV (+2.5%) in the gap.", "Another code, our DFT code, with its own PAW files, puts the polar, antipolar and tetragonal crystals' r²SCAN+rVV10 energies over the monoclinic's within 2.1 meV per cation of VASP's, and within 3.5%."], "thickness_at_the_crystal's_density_nm": 1.58, "r²SCAN+rVV10_phase": "Of the 59 bonds that its middle has as cut, it has broken 0, and it has made 0 new. As vectors they lie 0.04 Å from the crystal's. The coordination there is 7.2. So it keeps its phase, but only while its symmetry is held. Without its symmetry, the lowest film that was found lies 1.00 eV a cell (50 meV per cation) lower in r²SCAN+rVV10, at the same lattice. Of the 59 bonds that that one's middle has as cut, it has broken 6, and it has made 0 new. As vectors they lie 0.37 Å from the crystal's. The coordination there is 6.4. So it has left its phase, as it was cut. Of the compound's crystals that we calculated, each turned and strained to fit, the nearest to its middle is tetragonal (P4₂/nmc), with the atoms a root-mean-square 0.19 Å off, and the next is cubic P-43m (the rhombohedral R3m phase before any strain), at 0.26 Å. That is no close fit.", "energies": {"about": "The film's energy over that of its crystal under the same strain, for the area of its two faces, so it's their mean.", "surface_energy_J_per_m2": {"r²SCAN+rVV10": 1.06, "r²SCAN": 0.815, "PBEsol": 0.769, "LDA": 0.992, "one-shot HSE06": 0.699, "spread_as_percent_of_the_main_value": 34}, "the_compound's_usual_phase": "monoclinic (P2₁/c)", "the_film's_energy_over_that_phase's_crystal_meV_per_cation": {"r²SCAN+rVV10": 525.4, "r²SCAN": 491.1, "PBEsol": 447.0, "LDA": 457.8, "one-shot HSE06": 462.0}, "its_own_crystal's_part_of_that_meV_per_cation": {"r²SCAN+rVV10": 257.5, "r²SCAN": 285.0, "PBEsol": 252.7, "LDA": 207.1, "one-shot HSE06": 285.3}}, "r²SCAN+rVV10_stress": {"about": "The film's stress beyond its crystal's, as the mean of its two faces. It's positive where a face would shrink, and x is along the cell's first axis.", "surface_stress_N_per_m": {"xx": 4.82, "yy": 4.8, "xy": -0.01}, "the_crystal's_own_GPa": {"xx": -9.98, "yy": -10.01, "xy": -0.03}}, "r²SCAN+rVV10_polarisation": {"the_crystal's_bound_charge_by_formal_charges": "0.13 e on each face of the cell (5 μC/cm²), positive on the top"}, "levels_eV": {"the_top's_vacuum_over_the_bottom's": {"r²SCAN+rVV10": 0.37, "r²SCAN": 0.37, "PBEsol": 0.33, "LDA": 0.34}, "about_the_edges": "Against the vacuum beside each face. The film's own edges are its last filled and first empty levels, wherever in the film they lie. The crystal's edges are those of the bulk, placed by the mean potential at the middle layers' cations, so they leave out surface states and confinement.", "the_film's_own_edges": {"r²SCAN+rVV10": {"top": {"ionisation_energy": 7.71, "electron_affinity": 2.95}, "bottom": {"ionisation_energy": 7.33, "electron_affinity": 2.57}, "gap": 4.76}, "one-shot HSE06": {"top": {"ionisation_energy": 8.47, "electron_affinity": 2.46}, "bottom": {"ionisation_energy": 8.1, "electron_affinity": 2.08}, "gap": 6.01}}, "the_crystal's_edges": {"r²SCAN+rVV10": {"top": {"ionisation_energy": 7.91, "electron_affinity": 3.02}, "bottom": {"ionisation_energy": 7.54, "electron_affinity": 2.65}, "gap": 4.89}, "one-shot HSE06": {"top": {"ionisation_energy": 8.64, "electron_affinity": 2.53}, "bottom": {"ionisation_energy": 8.26, "electron_affinity": 2.16}, "gap": 6.11}}}, "r²SCAN+rVV10_structure": {"about": "Coordinations are Hoppe's effective ones, with their weighted bond lengths. An anion's charge is Bader's, with its hydrogens'. A face's anions are those down to 1.2 Å under its outer layer of cations.", "space_group_within_0.05_A": "P3m1", "its_cut_leaves_two_like_faces": false, "the_crystal": {"coordination": 7.0, "bond_A": 2.135, "bader_charge_e": 2.67, "anions": ["1 O on 3 cations at 2.04 Å, -1.29 e", "7 O on 4 cations at 2.19 Å, -1.34 e"]}, "layers_of_cations_from_the_top": {"coordination": [6.6, 7.2, 7.2, 7.2, 6.7], "bond_A": [2.141, 2.136, 2.138, 2.137, 2.152], "bader_charge_e": [2.67, 2.67, 2.67, 2.67, 2.67]}, "spacings_between_them_A": [3.072, 3.143, 3.144, 3.136], "their_changes_from_the_crystal's_percent": [-2.9, -0.7, -0.6, -0.9], "each_face's_anions_and_any_foreign_ones_inside": {"top": ["5 O on 3 cations at 2.14 Å, -1.33 e", "3 O on 4 cations at 2.16 Å, -1.34 e"], "bottom": ["4 O on 3 cations at 2.16 Å, -1.34 e", "4 O on 4 cations at 2.19 Å, -1.34 e"]}, "cell_A": [[6.838, 0.0, 0.0], [3.419, 5.922, 0.0], [0.0, 0.0, 28.3]], "fractional_positions": {"O": "0.0000 0.0000 0.7535; 0.4911 0.4911 0.7495; 0.4911 0.0178 0.7495; 0.0178 0.4911 0.7495; 0.6667 0.6667 0.7005; 0.1556 0.1556 0.6890; 0.1556 0.6887 0.6890; 0.6887 0.1556 0.6890; 0.3333 0.3333 0.6445; 0.8183 0.8183 0.6389; 0.8183 0.3635 0.6389; 0.3635 0.8183 0.6389; 0.0000 0.0000 0.5944; 0.4864 0.4864 0.5797; 0.4864 0.0272 0.5797; 0.0272 0.4864 0.5797; 0.6667 0.6667 0.5334; 0.1501 0.1500 0.5275; 0.1501 0.6999 0.5275; 0.6999 0.1500 0.5275; 0.3333 0.3333 0.4835; 0.8185 0.8185 0.4686; 0.8185 0.3631 0.4686; 0.3631 0.8185 0.4686; 0.0000 0.0000 0.4215; 0.4829 0.4829 0.4167; 0.4829 0.0342 0.4167; 0.0342 0.4829 0.4167; 0.6667 0.6667 0.3737; 0.1529 0.1529 0.3576; 0.1529 0.6942 0.3576; 0.6942 0.1529 0.3576; 0.3333 0.3333 0.3106; 0.8162 0.8162 0.3067; 0.8162 0.3676 0.3067; 0.3676 0.8162 0.3067; 0.0000 0.0000 0.2543; 0.4916 0.4916 0.2465; 0.4916 0.0168 0.2465; 0.0168 0.4916 0.2465", "Hf": "0.3323 0.8338 0.7200; 0.8338 0.3323 0.7200; 0.8338 0.8338 0.7200; 0.3333 0.3333 0.7196; 0.6674 0.1663 0.6132; 0.1663 0.6674 0.6132; 0.1663 0.1663 0.6132; 0.6667 0.6667 0.6059; 0.0029 0.4986 0.5025; 0.4986 0.0029 0.5025; 0.4986 0.4986 0.5025; 0.0000 0.0000 0.4936; 0.3377 0.8311 0.3912; 0.8311 0.3377 0.3912; 0.8311 0.8311 0.3912; 0.3333 0.3333 0.3831; 0.6685 0.1657 0.2820; 0.1657 0.6685 0.2820; 0.1657 0.1657 0.2820; 0.6667 0.6667 0.2675"}}, "run_times": ["a crystal's r²SCAN+rVV10 relaxation in VASP, with steps from PET-MAD, 7 runs (12 atoms): 264 to 1,294 s each on 8 vCPUs (AMD EPYC).", "a search of the faces with the learned potential PET-MAD, 2 runs (60 atoms): 359 to 546 s each on 16 vCPUs (AMD EPYC).", "a film's r²SCAN+rVV10 relaxation in VASP, with steps from PET-MAD, 4 runs (60 atoms): 764 to 2,237 s each on 16 vCPUs (AMD EPYC, Intel Xeon).", "relaxations with the learned potential PET-MAD (60 atoms): 83 s on 8 vCPUs (AMD EPYC).", "a film's single points in VASP, in r²SCAN+rVV10, r²SCAN, PBEsol and the LDA, with Bader's charges by critic2 (60 atoms): 876 s on 16 vCPUs (AMD EPYC).", "a film's one-shot HSE06 single point in VASP, after one in r²SCAN+rVV10 (60 atoms): 1,184 s on 16 vCPUs (AMD EPYC).", "a crystal's single points in VASP, in r²SCAN+rVV10, r²SCAN, PBEsol and the LDA, with Bader's charges by critic2, 3 runs (12 atoms): 204 to 277 s each on 8 vCPUs (AMD EPYC).", "a crystal's one-shot HSE06 single point in VASP, after one in r²SCAN+rVV10, 4 runs (12 atoms): 135 to 224 s each on 8 vCPUs (AMD EPYC).", "a crystal's r²SCAN+rVV10 relaxation in VASP, with steps from PET-MAD, 3 runs (12 to 24 atoms): 415 to 482 s each on 16 vCPUs (AMD EPYC).", "a crystal's single points in VASP, in r²SCAN+rVV10, r²SCAN, PBEsol and the LDA, with Bader's charges by critic2 (12 atoms): 176 s on 16 vCPUs (AMD EPYC)."]}